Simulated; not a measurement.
{"film": "amorphous InGaZnO₄", "defect": "an oxygen vacancy", "method": "Plane-wave PAW DFT in VASP 6.6.1, with the potentials In_d, Ga_d_GW, Zn, O and H, at 450 eV, in a periodic amorphous cell of about 72 metal atoms, made self-consistent at the one k-point (¼, ¼, ¼). Each run begins with a rough one in PBEsol, which in a charged cell gives a BRMIX warning, as it starts from neutral atoms. Every run is a single point at a structure that r²SCAN relaxed in our DFT code, in a cell that a learned potential had quenched. A defect's structure is a minimum from a search about one site. It needn't be the lowest there, nor its charge the stable one. The cell has one defect for about 100 O, and a uniform background cancels any charge. Its O are matched to the perfect film's by the least movement, which also names any vacant site, and a distance from the defect is from the nearest of that site and its H. r²SCAN and LAK are meta-GGAs, and HSE06 is a screened hybrid. A shift is a core electron's binding energy, as XPS sees it, less its element's mean in the perfect cell. An initial-state shift has no hole, and is that of the depth of r²SCAN's 1s level, for the metals too. A shift with the hole comes from the cost in total energy of taking an electron from one atom's O 1s, In 3d, Ga 2p or Zn 2p shell and out of the cell, while the valence electrons relax, without spin, and the atoms and the other core electrons are held. That cost less the 1s level's depth is set against its mean over eight O, or two atoms of that metal, drawn at random from the perfect cell, and the difference is added to the initial-state shift. A defect's cell is aligned with the perfect one on the levels of the half of the atoms that lie furthest from the defect. The atoms described are any hydroxyl's O, the nearest metal to any H on metal and, where electrons are trapped, the nearby metal or pair of metals whose spheres gain most s electrons in r²SCAN. Beside an H, those must also match the metals that hold the electrons in our DFT code. If that leaves no O or no metal, the most changed one is added, which is that within 4 Å whose 1s level the defect moves most, up or down. In, Ga and Zn count as bonded to O within 2.65, 2.35 and 2.5 Å, and to H within 2.45, 2.2 and 2.25, and H to O within 1.3.", "film's_making": "The film is modelled by 8 cubic, periodic and stoichiometric cells of 168 atoms, with no surface and no hydrogen of their own. A learned potential cooled each from a melt, at 10 K/ps from 1,900 to 700 K, at no pressure. r²SCAN relaxed the cells to zero pressure, though a cube keeps a shear stress of about 1 GPa, and aged them: it put a vacancy (neutral, and +2) or a proton at each O, or a hydride beside each metal atom, relaxed, undid that and relaxed again, and kept any form that was over 0.04 eV lower with no O–O or metal–metal bond. A wider search can still find lower ones. A sputtered or ALD film isn't made so, and its structure may differ.", "known_errors": "An initial-state shift can have the wrong sign beside a defect: in our first 450 or so defects, r²SCAN's hole added 0.4 to 1.0 eV at a hydroxyl, and took 0.3 to 1.0 eV from a metal with trapped electrons, 0.2 ± 0.1 from a hydride's metal and 0.1 ± 0.2 from an O beside a vacancy. Beside a charged defect that was alone, with no free carriers, the shifts would be roughly 0.2 eV higher for each positive charge and lower for each negative one, which can be 100% of them, and that isn't added. The few drawn atoms leave the zero of the shifts with a hole unsure by about 0.04 eV, or 8% of a shift of 0.5 eV. In five defects' cells, a cutoff of 600 eV or four k-points moved r²SCAN's shifts by at most 0.01 eV, or 2% of their mean size. Between gases, such shifts were within about 5% of those of PySCF with all electrons, though each metal had only two or three gases. No larger cell was tried, and no second code has repeated a film.", "lab_check": "Against hydroxyls' measured O 1s shifts in eight crystalline hydroxides and oxyhydroxides, r²SCAN's were 14% (0.16 eV) off on average, mostly too small, which passes our bar of 25%. LAK's and HSE06's were 12% off. In amorphous InGaZnO₄, ZnGa₂O₄ and ZnAl₂O₄, seven separations of O 1s from a metal's line, less the same in that metal's own oxide, were 92% (0.23 eV) off in r²SCAN, which misses that bar, though the sources themselves scatter by 0.1 to 0.3 eV. The shifts of metal–metal bonds in GaSe and InSe had the right sign and were 33% too small, but are too few for a test. No shift at a vacancy or a hydride was checked.", "series": "XPS shifts: oxygen vacancies in amorphous InGaZnO₄", "cell": {"name": "cell 6, site 131", "atoms_with_no_defect": "In24 Ga24 Zn24 O96", "side_Å": 12.75, "film's_density_g/cm³": 5.84}, "charge": "+2", "metals_about_the_vacant_site_in_the_perfect_film": "InGaZn2", "atoms_within_4_Å_of_the_defect_or_described_below,_by_their_numbers_in_this_cell,_xyz_in_Å": "the vacant site: 0.00 0.00 0.00; O 100: 0.13 1.84 0.47; Zn 66: 0.18 0.55 1.82; Ga 47: 0.24 1.59 -1.28; Zn 59: -2.25 -1.03 0.42; O 120: -1.67 -0.03 1.94; O 138: 1.33 -1.21 1.85; O 87: -0.11 0.33 -2.60; O 123: 1.76 -1.50 -1.73; O 74: -2.54 -0.73 -1.39; In 5: 2.64 -1.39 0.11; Ga 25: -1.21 -1.11 -2.68; O 122: 1.93 1.91 -1.85; O 142: -1.27 2.66 -1.71; Zn 52: -2.82 1.23 -1.60; O 85: 3.47 0.53 0.15; O 159: 1.61 1.30 2.93; Zn 50: 0.25 3.58 1.34; In 17: 1.97 -0.08 -3.29; O 106: -3.55 1.65 0.07; O 77: -0.68 -2.85 -2.61; O 99: 1.46 -3.66 0.11; Zn 65: -1.78 -1.52 3.20; Zn 60: -3.40 1.00 1.86", "atoms": [{"line": "O 1s of atom 87", "is": "the most changed O within 4 Å", "neighbours_(and_how_many_O_each_metal_has)": "Ga at 1.81 Å (4 O), Ga at 1.86 Å (4 O), In at 2.23 Å (6 O)", "from_the_defect_Å": 2.62, "in_the_perfect_film": "Ga at 1.80 Å (4 O), Ga at 1.98 Å (5 O), In at 2.15 Å (6 O)", "moved_from_there_Å": 0.29, "initial-state_shift_in_r²SCAN_eV": 0.43, "of_which_the_change_from_the_perfect_film_eV": 0.7, "shift_with_the_hole_eV": {"r²SCAN": 0.56, "LAK": 0.58, "HSE06": 0.59}}, {"line": "Zn 2p of atom 59", "is": "the most changed metal within 4 Å", "neighbours": "O at 1.86, 1.88 and 1.91 Å; nearest metal Zn at 2.74 Å", "from_the_defect_Å": 2.52, "in_the_perfect_film": "O at 1.94, 1.97, 2.00 and 2.07 Å; nearest metal Zn at 2.79 Å", "moved_from_there_Å": 0.54, "initial-state_shift_in_r²SCAN_eV": 1.31, "of_which_the_change_from_the_perfect_film_eV": 0.85, "shift_with_the_hole_eV": {"r²SCAN": 1.16, "LAK": 1.16, "HSE06": 1.25}}], "other_atoms_within_4_Å": {"columns": "the atom (and its neighbours), its distance from the defect in Å, its initial-state shift in r²SCAN, and the change in that from the perfect film, in eV", "rows": ["O 100 (GaZn2, was Ga2Zn2) 1.91 -0.24 -0.07", "Zn 66 (4 O, was 5 O) 1.91 -0.11 0.05", "Ga 47 (4 O, was 5 O) 2.06 0.18 0.28", "O 120 (Zn4) 2.56 0.62 0.52", "O 138 (In3Zn, was In3) 2.58 0.41 0.70", "O 123 (In2Zn) 2.89 -0.79 0.27", "O 74 (GaZn3) 2.98 1.43 0.65", "In 5 (5 O) 2.99 0.10 0.43", "Ga 25 (4 O) 3.14 0.29 0.30", "O 122 (In2Ga2) 3.28 0.03 0.20", "O 142 (InGa2Zn) 3.41 0.95 0.50", "Zn 52 (4 O) 3.47 0.53 0.30", "O 85 (In2GaZn, was InGaZn) 3.51 -0.27 0.47", "O 159 (InGaZn2) 3.59 0.07 0.06", "Zn 50 (4 O) 3.83 -0.24 -0.29", "In 17 (6 O) 3.84 -0.18 0.29", "O 106 (GaZn2) 3.92 0.29 -0.14", "O 77 (InGa2Zn) 3.93 0.41 0.09", "O 99 (In3GaZn) 3.94 -0.09 -0.19", "Zn 65 (5 O) 3.97 0.27 0.10", "Zn 60 (4 O) 4.00 0.22 -0.09"]}, "initial-state_shifts_in_r²SCAN_of_the_cell's_95_O": {"mean_change_from_the_perfect_film_of_the_13_within_4_Å_eV": 0.29, "greatest_eV": {"here": 1.43, "at_the_same_sites_in_the_perfect_film": 0.78}, "number_over_+0.8_eV": {"here": 3, "at_the_same_sites_in_the_perfect_film": 0}}, "rough_addition_to_the_shifts_beside_the_defect_if_it_were_alone,_with_no_background_or_free_carriers,_as_a_point_charge_in_the_film's_calculated_static_permittivity_eV": 0.4, "mean_seconds_for_one_hole_on_16_vCPUs,_with_the_last_two_starting_from_r²SCAN's_orbitals": {"the start in PBEsol": 170, "r²SCAN": 293, "LAK": 342, "HSE06": 2328}, "run_times": ["r²SCAN ground state, with core levels and field gradients, in VASP, 2 runs (167 to 168 atoms): 497 to 933 s each on 16 vCPUs (Intel Xeon).", "single points with a core hole in r²SCAN, then LAK, then HSE06, in VASP, 2 runs (167 atoms): 3,104 to 3,164 s each on 16 vCPUs (AMD EPYC, Intel Xeon).", "LAK ground state, with core levels and field gradients, in VASP (167 atoms): 1,243 s on 16 vCPUs (AMD EPYC).", "HSE06 ground state, with core levels and field gradients, in VASP (167 atoms): 3,233 s on 16 vCPUs (AMD EPYC)."]}